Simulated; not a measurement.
{"material": "amorphous SiO₂/largely crystalline HfO₂ with an oxide layer of 75% In and 25% Lu", "family": "dipole layers between amorphous silica and largely crystalline hafnia", "design": {"dopant": "In", "codopant": "Lu", "share": 25}, "added_cations_1e14_per_cm2": {"In": 5.44, "Lu": 1.81}, "method": "Learned potentials made this structure. NEP89 quenched the two films, and PET-MAD relaxed them, and then, with every mass set to 25 u, melted the middle of the stack at 5000 K, held it at 3200 K for 4.5 ps, cooled it to 1400 K in 9 ps and then to 100 K, and relaxed it. r²SCAN at 500 eV (PAW, Γ point, dipole correction) then relaxed it for up to 12 steps, towards 0.12 eV/Å. Atoms tagged 0 stayed where the potentials put them, and those tagged 2 moved as one body. The undoped stacks' and crystalline oxides' values were calculated beforehand in the DFT code, with the same PAW files. A threshold shift is the vacuum step of a blank, which is the same stack with a layer of HfO₂, less this stack's.", "check_against_measurements": "This method missed its check: for six elements, differences between mean shifts were 0.32 V off, where 0.25 was allowed and predicting no change gives 0.44. That supports a large change's direction, and not its size. The other quantities are unchecked. No measured shift was compared for In. No measured shift was compared for Lu.", "limits": "There is no silicon channel, gate metal or fixed charge, and the layer was put at the interface by hand. The potentials have no explicit long-range electrostatics. PET-MAD's energies favour large dipoles more than r²SCAN's do, so it probably exaggerates differences between layers. The slab's free faces can set its gap. The melt's height is fixed by an assumed volume for each oxide, which the added thickness mostly repeats.", "note": "This is one small glass. Its step scatters from glass to glass by 0.6 to 1.2 V, depending on the layer, so only the mean of many is a prediction. A state's shares are as the DFT code divides it among the atoms, and another division would give other shares.", "zero_of_the_shifts": "The blank only adds HfO₂ to HfO₂, which should shift nothing, yet its vacuum step lies 0.26 ± 0.05 V from that of the stack with no layer, for an unknown cause. So the zero of these shifts is unsure by about that much, and those from the blank were mostly more negative than the measured ones. This layer's mean shift is negative from the blank and positive from the stack with no layer, so the calculation doesn't show which way it moves a threshold.", "threshold_shift_of_all_cells_V": {"mean": -0.205, "standard_error": 0.072, "cells": 127, "mean_from_the_stack_with_no_layer": 0.057}, "r2SCAN": {"vacuum_step_hafnia_less_silica_eV": -0.902, "slab_gap_eV": 3.165, "highest_filled_state_shares": {"O": 0.95, "Si": 0.01, "Hf": 0.01, "In": 0.02, "Lu": 0.0}, "lowest_empty_state_shares": {"O": 0.56, "Si": 0.05, "Hf": 0.04, "In": 0.34, "Lu": 0.0}, "threshold_shift_V": -0.993, "largest_force_left_eV_per_angstrom": 0.473, "dopants": {"In": {"effective_coordination_number": 4.61, "oxygen_bond_angstrom": 2.12, "share_of_its_oxygens_on_Si": 0.54, "share_of_its_oxygens_on_Hf": 0.65}, "Lu": {"effective_coordination_number": 5.41, "oxygen_bond_angstrom": 2.202, "share_of_its_oxygens_on_Si": 0.54, "share_of_its_oxygens_on_Hf": 0.54}}, "Si_O_Si_bridges": 39, "oxygens_on_one_Si": 19, "O_O_bonds": 0}, "structure_from_the_learned_potentials": {"cell_angstrom": [10.5, 10.5, 29.0], "elements": "O O O O Si Si O Si Si Si Si O O Si O O O O Si O O O Si O O O Si Si O Si Si Si Si O O O O Si O O O Si O Si O O O O Si O O O O O O Si Si O Si O O O O O Si O O O O Si O O Hf O O O O O O O O O O O O O O Hf O Hf O Hf O O Hf O O O O O Hf Hf O Hf O O O O O Hf O Hf Hf Hf O Hf O Hf O Hf O O O O O O Hf Hf Hf O Hf O O O Hf Hf Hf O O O O Hf Hf O O O In O In O Lu O Lu O O In O O In In O In O O", "tags": "11100110101111110100100100100100010101110111101110000011010011101010010111211112112221122211221212112121222222211222121212121112221211212112111211111111111111111111", "positions_angstrom": [[1.604, 2.338, 8.91], [0.926, 5.974, 13.213], [2.412, 4.11, 14.211], [1.158, 9.436, 7.293], [10.282, 9.322, 8.1], [7.89, 5.142, 11.53], [7.801, 9.614, 13.934], [3.871, 9.848, 6.608], [1.092, 4.996, 14.525], [7.702, 5.45, 6.559], [4.674, 1.83, 10.536], [4.281, 7.074, 10.856], [1.254, 3.782, 11.096], [10.162, 6.887, 12.804], [5.912, 8.348, 12.512], [7.444, 4.633, 13.022], [6.388, 6.367, 6.36], [3.356, 8.885, 12.675], [8.786, 3.986, 8.952], [4.925, 8.612, 6.438], [10.322, 4.417, 9.072], [4.45, 1.598, 8.929], [5.206, 7.167, 7.121], [9.393, 10.409, 11.983], [5.641, 7.363, 8.686], [8.546, 9.056, 5.52], [4.435, 7.671, 12.348], [4.771, 2.083, 7.416], [7.656, 3.997, 5.825], [1.291, 3.838, 9.477], [1.164, 9.407, 5.682], [3.706, 4.853, 8.016], [9.131, 0.048, 5.922], [4.858, 4.963, 9.185], [3.899, 6.18, 7.08], [8.174, 3.924, 10.465], [9.299, 10.493, 7.552], [6.222, 1.632, 12.81], [5.545, 0.27, 13.437], [9.14, 6.122, 11.776], [9.624, 7.906, 7.639], [0.084, 9.57, 11.331], [0.507, 7.996, 17.682], [8.783, 0.32, 13.464], [6.141, 1.567, 11.158], [0.422, 7.996, 5.273], [3.748, 0.507, 11.03], [6.59, 5.938, 10.923], [5.379, 6.326, 9.9], [3.931, 3.467, 7.184], [6.352, 2.299, 7.284], [4.395, 0.877, 6.373], [0.125, 0.099, 5.216], [2.744, 9.601, 5.423], [9.492, 7.458, 14.142], [2.942, 10.405, 12.35], [9.46, 7.758, 6.003], [0.234, 8.088, 11.845], [7.792, 2.586, 6.63], [8.871, 6.288, 5.783], [4.255, 6.487, 13.429], [7.804, 1.636, 13.234], [3.965, 3.143, 11.06], [8.246, 1.367, 5.64], [6.229, 9.318, 13.78], [8.867, 2.793, 7.841], [5.579, 8.68, 15.091], [2.251, 5.004, 8.714], [7.91, 5.144, 8.165], [4.916, 4.225, 16.425], [3.472, 9.816, 8.195], [0.127, 9.614, 9.659], [1.84, 2.508, 18.402], [8.394, 7.905, 18.026], [1.472, 9.458, 23.781], [0.419, 2.407, 19.889], [0.586, 0.62, 17.995], [5.963, 0.67, 18.056], [5.663, 5.995, 19.666], [6.714, 5.96, 23.784], [3.143, 9.456, 19.991], [0.537, 4.05, 18.011], [1.786, 7.708, 21.964], [9.529, 9.463, 23.732], [9.526, 5.967, 23.739], [8.233, 2.634, 16.266], [3.173, 2.444, 20.115], [5.567, 0.71, 23.353], [4.316, 4.217, 21.771], [8.158, 5.963, 22.262], [8.301, 4.138, 18.44], [4.465, 7.635, 19.683], [4.316, 0.71, 21.766], [7.042, 4.212, 21.968], [7.098, 9.512, 18.511], [7.041, 0.711, 21.968], [3.204, 5.966, 20.154], [4.272, 5.97, 23.729], [5.264, 2.784, 13.336], [0.426, 6.061, 19.578], [5.57, 4.212, 23.356], [4.558, 0.758, 19.625], [7.04, 7.712, 21.971], [4.508, 4.259, 19.666], [1.789, 0.71, 21.964], [9.568, 0.712, 21.778], [9.528, 2.461, 23.733], [6.715, 9.462, 23.784], [1.787, 4.214, 21.959], [2.904, 9.459, 22.248], [4.273, 9.463, 23.721], [9.813, 0.663, 19.68], [1.922, 9.49, 18.3], [0.324, 0.71, 23.359], [9.568, 4.214, 21.779], [5.566, 7.711, 23.357], [3.16, 0.796, 18.122], [0.324, 4.21, 23.36], [8.486, 0.64, 18.069], [0.322, 7.709, 23.362], [0.48, 9.409, 19.842], [1.47, 5.956, 23.782], [8.391, 9.488, 20.114], [1.471, 2.464, 23.775], [4.323, 2.787, 16.053], [5.695, 2.514, 19.78], [7.235, 2.391, 18.38], [2.907, 5.961, 22.251], [8.156, 9.462, 22.26], [4.274, 2.462, 23.72], [9.841, 4.266, 19.658], [6.715, 2.461, 23.78], [5.687, 7.972, 17.784], [5.676, 9.415, 19.921], [8.158, 2.461, 22.259], [9.786, 7.736, 19.598], [2.906, 2.463, 22.246], [3.155, 4.145, 18.168], [8.37, 2.264, 20.1], [9.569, 7.708, 21.778], [8.462, 6.085, 20.102], [8.234, 4.237, 15.079], [4.302, 7.802, 16.337], [4.316, 7.71, 21.768], [6.152, 4.488, 15.324], [5.807, 4.121, 17.818], [3.198, 1.081, 15.767], [2.786, 1.028, 13.497], [5.325, 4.792, 13.444], [1.5, 10.373, 11.515], [7.26, 5.975, 18.233], [1.2, 5.957, 15.868], [2.228, 0.438, 9.306], [1.539, 2.201, 16.294], [3.094, 7.622, 18.082], [9.905, 7.208, 16.126], [3.028, 9.477, 16.254], [10.183, 4.145, 14.607], [2.493, 3.06, 12.508], [1.834, 5.815, 18.0], [9.937, 0.562, 14.518], [10.057, 1.579, 16.281], [4.244, 5.753, 16.321], [8.388, 5.789, 16.249]]}, "structure_after_r2SCAN": {"cell_angstrom": [10.5, 10.5, 29.0], "elements": "O O O O Si Si O Si Si Si Si O O Si O O O O Si O O O Si O O O Si Si O Si Si Si Si O O O O Si O O O Si O Si O O O O Si O O O O O O Si Si O Si O O O O O Si O O O O Si O O Hf O O O O O O O O O O O O O O Hf O Hf O Hf O O Hf O O O O O Hf Hf O Hf O O O O O Hf O Hf Hf Hf O Hf O Hf O Hf O O O O O O Hf Hf Hf O Hf O O O Hf Hf Hf O O O O Hf Hf O O O In O In O Lu O Lu O O In O O In In O In O O", "tags": "11100110101111110100100100100100010101110111101110000011010011101010010111211112112221122211221212112121222222211222121212121112221211212112111211111111111111111111", "positions_angstrom": [[1.554, 2.369, 8.818], [1.041, 6.181, 13.092], [2.728, 4.363, 13.914], [1.158, 9.436, 7.293], [10.282, 9.322, 8.1], [7.914, 5.173, 11.49], [7.97, 9.829, 13.71], [3.871, 9.848, 6.608], [1.277, 5.056, 14.274], [7.702, 5.45, 6.559], [4.67, 1.752, 10.521], [4.396, 6.997, 11.017], [1.215, 3.743, 11.066], [10.155, 6.945, 12.732], [5.943, 8.636, 12.459], [7.408, 4.728, 12.965], [6.388, 6.367, 6.36], [3.327, 8.888, 12.62], [8.786, 3.986, 8.952], [4.925, 8.612, 6.438], [10.312, 4.452, 9.049], [4.45, 1.598, 8.929], [5.206, 7.167, 7.121], [9.344, 10.693, 11.683], [5.641, 7.363, 8.686], [8.546, 9.056, 5.52], [4.547, 7.811, 12.401], [4.771, 2.083, 7.416], [7.656, 3.997, 5.825], [1.271, 3.846, 9.449], [1.164, 9.407, 5.682], [3.706, 4.853, 8.016], [9.131, 0.048, 5.922], [4.841, 4.988, 9.209], [3.899, 6.18, 7.08], [8.171, 3.913, 10.457], [9.299, 10.493, 7.552], [6.213, 1.813, 12.809], [5.65, 0.475, 13.608], [9.238, 6.072, 11.708], [9.624, 7.906, 7.639], [0.024, 9.708, 11.253], [0.746, 7.92, 17.411], [8.861, 0.581, 13.211], [6.123, 1.53, 11.18], [0.422, 7.996, 5.273], [3.788, 0.385, 10.945], [6.739, 6.048, 10.791], [5.426, 6.332, 9.914], [3.931, 3.467, 7.184], [6.352, 2.299, 7.284], [4.395, 0.877, 6.373], [0.125, 0.099, 5.216], [2.744, 9.601, 5.423], [9.443, 7.418, 14.082], [2.922, 10.386, 12.246], [9.46, 7.758, 6.003], [0.059, 8.262, 11.851], [7.792, 2.586, 6.63], [8.871, 6.288, 5.783], [4.51, 6.839, 13.708], [7.832, 1.893, 13.161], [3.839, 3.022, 10.925], [8.246, 1.367, 5.64], [6.401, 9.515, 13.756], [8.867, 2.793, 7.841], [5.973, 8.798, 15.107], [2.251, 5.004, 8.714], [7.91, 5.144, 8.165], [5.092, 3.858, 16.398], [3.472, 9.816, 8.195], [0.156, 9.641, 9.617], [2.168, 2.192, 18.107], [8.695, 7.612, 17.694], [1.766, 9.167, 23.458], [0.704, 2.142, 19.558], [0.917, 0.395, 17.694], [6.274, 0.389, 17.755], [5.975, 5.718, 19.452], [7.009, 5.668, 23.461], [3.451, 9.132, 19.686], [1.014, 3.825, 17.763], [2.081, 7.416, 21.641], [9.824, 9.172, 23.408], [9.82, 5.676, 23.416], [8.576, 2.413, 16.029], [3.47, 2.225, 19.772], [5.861, 0.419, 23.03], [4.611, 3.926, 21.448], [8.453, 5.672, 21.939], [8.688, 3.832, 18.208], [4.776, 7.35, 19.336], [4.611, 0.419, 21.443], [7.336, 3.921, 21.645], [7.381, 9.213, 18.153], [7.336, 0.42, 21.645], [3.478, 5.634, 19.762], [4.567, 5.679, 23.406], [5.188, 2.986, 13.098], [0.742, 5.869, 19.196], [5.865, 3.92, 23.033], [4.898, 0.458, 19.318], [7.335, 7.421, 21.648], [4.881, 3.96, 19.4], [2.084, 0.419, 21.641], [9.863, 0.42, 21.455], [9.823, 2.17, 23.41], [7.01, 9.171, 23.461], [2.081, 3.923, 21.635], [3.199, 9.168, 21.925], [4.568, 9.171, 23.398], [10.097, 0.394, 19.363], [2.212, 9.219, 18.01], [0.618, 0.418, 23.036], [9.862, 3.923, 21.456], [5.86, 7.42, 23.034], [3.49, 0.485, 17.838], [0.619, 3.919, 23.037], [8.798, 0.328, 17.73], [0.616, 7.417, 23.039], [0.796, 9.184, 19.597], [1.765, 5.665, 23.459], [8.675, 9.193, 19.776], [1.766, 2.172, 23.452], [4.74, 2.392, 15.831], [6.008, 2.191, 19.514], [7.576, 2.093, 18.076], [3.201, 5.67, 21.928], [8.451, 9.17, 21.937], [4.568, 2.171, 23.397], [10.225, 4.056, 19.367], [7.01, 2.17, 23.457], [5.968, 7.614, 17.485], [5.982, 9.118, 19.586], [8.453, 2.17, 21.936], [10.1, 7.518, 19.295], [3.2, 2.172, 21.923], [3.7, 3.846, 17.676], [8.636, 1.9, 19.801], [9.863, 7.417, 21.455], [8.801, 5.823, 19.796], [8.438, 4.0, 14.793], [4.588, 7.58, 15.94], [4.61, 7.419, 21.445], [6.446, 4.093, 15.288], [6.172, 3.841, 17.671], [3.584, 0.772, 15.511], [2.872, 1.005, 13.387], [5.222, 4.893, 13.8], [1.473, 10.437, 11.465], [7.57, 5.661, 17.982], [1.381, 5.871, 15.696], [2.207, 0.487, 9.25], [1.928, 1.973, 16.001], [3.403, 7.35, 17.71], [10.036, 7.031, 15.984], [3.287, 9.193, 15.923], [10.458, 4.075, 14.272], [2.482, 2.974, 12.436], [2.245, 5.549, 17.702], [10.159, 0.767, 14.091], [10.426, 1.457, 15.992], [4.549, 5.431, 15.939], [8.655, 5.473, 16.032]]}, "run_times": ["melt and quench of 2 cells with the learned potential PET-MAD, 64 runs (164 atoms): 2,206 to 5,253 s each on 4 vCPUs (AMD EPYC, Intel Xeon).", "r²SCAN relaxation, 128 runs (164 atoms): 121 to 874 s each on 16 vCPUs (AMD EPYC, Intel Xeon).", "HSE06 single point, 4 runs (164 atoms): 380 to 559 s each on 16 vCPUs (AMD EPYC)."]}